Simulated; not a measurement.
{"formula": "Sr2Bi4Ti5O18", "space_group": "P1", "property": "refractive index and optical absorption", "method": {"name": "r²SCAN with spin–orbit coupling, by independent particles, with the shift that would give HSE06's gap without the coupling, and without excitons, local fields or phonons", "program": "dft", "known_error": "In our tests it missed 15 measured gaps of compounds of Tl, Pb or Bi by 0.4 eV on average, mostly too low, and eight refractive indices were 4% too high."}, "notes": ["Each transition is smeared by 0.1 eV, which limits how well an onset is placed.", "The onsets share the error of HSE06's gap. In our tests on 25 oxides of early transition metals to which it gave 2 to 4 eV, HSE06 missed the measured gap, mostly an edge of absorption, by 0.4 eV on average, and was usually too wide."], "caution": "The crystal's structure or ground state is in some doubt; see the notes after the results.", "structure": {"cell": {"a": 5.473, "b": 5.495, "c": 24.635, "alpha": 96.37, "beta": 90.17, "gamma": 90.63}, "sites": [["Sr", "1a", 0, 0, 0], ["Sr", "1a", -0.0022, 0.1676, 0.3319], ["Sr", "1a", 0.4901, 0.67, 0.3325], ["Sr", "1a", 0.4995, 0.5877, 0.1707], ["Bi", "1a", 0.003, 0.2017, 0.5015], ["Bi", "1a", 0.0184, 0.0428, 0.1633], ["Bi", "1a", 0.0296, 0.8228, 0.7981], ["Bi", "1a", 0.4892, 0.3257, 0.7971], ["Bi", "1a", 0.4978, 0.7007, 0.5015], ["Bi", "1a", 0.5263, 0.4701, 0.9849], ["Bi", "1a", 0.53, 0.7651, 0.6938], ["Bi", "1a", 0.9822, 0.2663, 0.6946], ["Ti", "1a", -0.0025, 0.5399, 0.0857], ["Ti", "1a", 0.01, 0.4591, 0.9124], ["Ti", "1a", 0.4927, 0.9469, 0.9124], ["Ti", "1a", 0.4966, 0.1304, 0.252], ["Ti", "1a", 0.4965, 0.2076, 0.4119], ["Ti", "1a", 0.4989, 0.2897, 0.5828], ["Ti", "1a", 0.5039, 0.0561, 0.086], ["Ti", "1a", 1.0023, 0.7911, 0.583], ["Ti", "1a", 0.9972, 0.7072, 0.4124], ["Ti", "1a", 0.994, 0.6281, 0.2533], ["O", "1a", 0.029, 0.6455, 0.1737], ["O", "1a", 0.0345, 0.4363, 0.8415], ["O", "1a", 0.0505, 0.7975, 0.4928], ["O", "1a", 0.1971, 0.857, 0.0877], ["O", "1a", 0.2189, 0.4613, 0.4059], ["O", "1a", 0.2073, 0.0982, 0.5789], ["O", "1a", 0.2504, 0.2252, 0.9316], ["O", "1a", 0.2305, 0.3968, 0.2589], ["O", "1a", 0.2504, 0.8963, 0.2623], ["O", "1a", 0.2419, 0.079, 0.7469], ["O", "1a", 0.2654, 0.5768, 0.7473], ["O", "1a", 0.2468, 0.7197, 0.9335], ["O", "1a", 0.2818, 0.5969, 0.5786], ["O", "1a", 0.2632, 0.9614, 0.4049], ["O", "1a", 0.2632, 0.3444, 0.0897], ["O", "1a", 0.432, 0.0948, 0.1738], ["O", "1a", 0.4336, 0.2928, 0.4928], ["O", "1a", 0.4596, 0.9207, 0.8414], ["O", "1a", 0.5231, 0.0455, 0.0121], ["O", "1a", 0.5328, 0.1997, 0.3342], ["O", "1a", 0.5598, 0.3459, 0.6541], ["O", "1a", 0.7123, 0.5211, 0.4226], ["O", "1a", 0.7192, 0.8069, 0.0984], ["O", "1a", 0.7366, 0.2251, 0.9251], ["O", "1a", 0.7261, 0.4111, 0.2469], ["O", "1a", 0.7264, 0.0378, 0.5612], ["O", "1a", 0.742, 0.081, 0.7477], ["O", "1a", 0.75, 0.9104, 0.2481], ["O", "1a", 0.7637, 0.5788, 0.7476], ["O", "1a", 0.7393, 0.7111, 0.927], ["O", "1a", 0.7618, 0.5391, 0.5603], ["O", "1a", 0.7627, 0.3, 0.1026], ["O", "1a", 0.7713, 0.0196, 0.4209], ["O", "1a", 0.9386, 0.8423, 0.6544], ["O", "1a", 0.9482, 0.5023, 0.0118], ["O", "1a", 0.9503, 0.6891, 0.3338]], "relaxed_in": "r²SCAN", "starting_structure": "a calculated one from the Materials Project"}, "values": {"refractive_index_at_long_wavelengths": 2.31, "electronic_permittivity": 5.33, "refractive_index_at_589_nm": 2.39, "refractive_index_at_589_nm_by_polarisation": {"at 25° from c": 2.36, "at 15° from b": 2.38, "at 13° from a": 2.43}, "birefringence_at_long_wavelengths": 0.053, "birefringence_at_589_nm": 0.061, "abbe_number": 22, "onset_of_direct_absorption_at_1_per_μm_eV": 4.31, "onset_above_band_gap_eV": 0.49, "onset_of_direct_absorption_at_10_per_μm_eV": 4.68, "direct_absorption_at_589_nm_per_μm": 0, "efficiency_of_an_ideal_solar_cell_0.5_μm_thick_by_direct_absorption_percent": 0.0}, "ground_state": {"method": "r²SCAN", "program": "dft", "energy_above_hull_meV_per_atom": 3, "magnetic_order": "none"}, "notes_on_the_results": {"notes": ["Every transition is moved up by 1.27 eV, which without the coupling would make the least direct gap 3.94 eV, as in HSE06. The coupling narrows r²SCAN's least direct gap by 0.07 eV, to 2.59 eV, which the shift makes 3.86 eV. It narrows r²SCAN's band gap by 0.08 eV, and the same change turns the 3.89 eV in HSE06 into 3.81 eV.", "Direct absorption that is under 1 per μm, but can still matter in a thick piece, begins at the least direct gap of 3.86 eV.", "Some polarisation reaches 1 per μm at 4.27 eV, and at 4.36 eV all of them do, a spread of 0.09 eV. The first polarisation lies at 43° from a and the last at 28° from b, 89° apart.", "Up to 11 eV, the mean ε₂, smoothed by 0.1 eV, has a peak of 9.3 at 5.9 eV.", "Without the coupling, by the same functional and shift, absorption would reach 1 per μm at 4.37 eV, which is 0.48 eV above its band gap of 3.89 eV; the spread between polarisations would be 0.14 eV; the index at 589 nm would be 2.36; the Abbe number would be 24.4; a film's efficiency would be 0.0%.", "HSE06's own gap with the coupling is 3.56 eV, where this spectrum takes 3.81.", "The remaining notes are on the crystal's structure and ground state.", "The crystal's relaxation moved far from the starting structure.", "Without spin–orbit coupling, a wide gap in r²SCAN of an oxide of Bi is typically within about 10% of the measured edge of absorption."]}, "run_times": {"this_property": ["r²SCAN single point (58 atoms, 18 k-points): 30 s on 16 vCPUs (Intel Xeon).", "HSE06 single point with band energies (58 atoms, 12 k-points, bands at 6 k-points): 2.4 min on 32 vCPUs (Intel Xeon).", "r²SCAN+SOC single point with band energies (58 atoms, 18 k-points, with a search for the band edges over many further k-points): 4.2 min on 16 vCPUs (Intel Xeon).", "r²SCAN+SOC single point with independent-particle optics (58 atoms, 12 k-points, 96-point k-mesh for the optics, 960 bands): 17 min on 16 vCPUs (AMD EPYC).", "r²SCAN single point with independent-particle optics, 2 runs (58 atoms, 480 bands): 3.0 min (24 k-points, 12-point k-mesh for the optics, k·p interpolation between the k-points) and 5.2 min (12 k-points, 96-point k-mesh for the optics) on 16 vCPUs (Intel Xeon).", "Together these used 9.3 vCPU-hours."]}}